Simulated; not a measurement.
{"formula": "MnZr(BO3)2", "space_group": "R-3", "property": "phonon spectrum", "method": {"name": "harmonic phonons by finite displacements in r²SCAN+U", "program": "The DFT code for the forces and phonopy 4.13 for the interpolation, with our own scripts for the force constants and sums", "known_error": "In our tests of r²SCAN on magnetic insulators, mostly with a U, the highest optical frequency at Γ, without any longitudinal shift, was typically 1% from the measured one and at worst 35% (17 crystals), and the entropy, which lacks the spins' part, up to 22% too low (4)."}, "notes": ["The force constants are from frozen waves at 8 distinct wavevectors, on a superlattice that is at least 9 Å across.", "Its magnetic state has less symmetry than its space group, as has any distortion that comes with it, which can split modes, and where it makes two kinds of one named point, the softer is listed.", "The LO–TO splitting is from Born charges and ε∞ found by perturbation theory with PBEsol+U, on the crystal as relaxed in PBEsol+U, with a U of 3.9 eV on Mn, so the longitudinal modes and the highest frequency are less sure than the rest.", "The optical frequencies at Γ are without the shift of the longitudinal modes.", "On a superlattice under 10 Å across the displacements may be off by 5% or more, since it has few of the long waves on which they rest.", "The sums over the modes are given whether or not the crystal survives to each temperature, and leave out anharmonicity, thermal expansion and the spins' part.", "An instability between the calculated wavevectors could be missed, as could a weak one to a uniform strain.", "The Debye temperature is that of a Debye spectrum with the same mean frequency, and can lie far from the usual one, which rests on the sound waves.", "The dispersion's lines are in the reciprocal axes of the conventional cell, and run from Γ up to the wave that doubles the primitive cell. A point with * is interpolated, which is least sure for the lowest branches, and can make a real mode imaginary. At ζ = 0 the longitudinal modes have their shift for that direction. On a superlattice under 10 Å across, a low mode with * can be off by half or more, as one was in our test of HfVGe. The moments make some equivalent directions unlike. Each line is only one of those, and its indices don't say which.", "Wavevectors q are in the reciprocal axes of the conventional cell.", "The remaining notes are on the crystal's structure and ground state.", "In our tests on oxides of divalent Mn or Ni, the gap in r²SCAN with a U was mostly too narrow, by up to 1.8 eV.", "r²SCAN+U can choose the wrong magnetic order, or give one to a crystal that really has none."], "values": {"has_imaginary_modes": false, "highest_frequency_cm-1": 1373, "optical_frequencies_at_gamma_cm-1": [162, 162, 180, 208, 208, 222, 222, 257, 296, 314, 314, 373, 381, 381, 470, 622, 622, 631, 631, 700, 733, 940, 953, 1211, 1211, 1231, 1231], "highest_longitudinal_frequency_at_gamma_cm-1": 1373, "frequencies_at_zone_boundary_cm-1": {"q = (0, 0, 3/2)": [91, 91, 141, 141, 167, 204, 207, 207, 224, 224, 267, 281, 335, 336, 365, 365, 451, 469, 619, 619, 635, 635, 751, 760, 945, 957, 1216, 1216, 1226, 1226], "q = (0, 1/2, 1)": [96, 112, 130, 145, 187, 198, 218, 220, 223, 260, 275, 284, 340, 350, 364, 386, 391, 417, 595, 618, 624, 667, 714, 718, 946, 949, 1234, 1238, 1249, 1347], "q = (1/2, 0, 1/2)": [121, 126, 153, 160, 169, 188, 196, 199, 242, 257, 279, 280, 337, 350, 359, 362, 390, 429, 601, 611, 635, 665, 712, 718, 943, 950, 1231, 1240, 1274, 1341]}, "dispersion_cm-1": {"(ζ, 0, 0)": {"ζ = 0": [0, 0, 0, 162, 172, 180, 208, 222, 222, 226, 257, 296, 314, 373, 381, 381, 435, 470, 622, 631, 631, 648, 700, 733, 940, 953, 1211, 1231, 1231, 1373], "ζ = 3/4*": [92, 98, 137, 161, 174, 193, 211, 221, 233, 250, 264, 279, 336, 350, 365, 380, 413, 435, 607, 621, 634, 646, 729, 732, 941, 949, 1224, 1234, 1259, 1293], "ζ = 3/2": [96, 112, 130, 145, 187, 198, 218, 220, 223, 260, 275, 284, 340, 350, 364, 386, 391, 417, 595, 618, 624, 667, 714, 718, 946, 949, 1234, 1238, 1249, 1347]}, "(ζ, ζ, 0)": {"ζ = 0": [0, 0, 0, 162, 172, 180, 208, 222, 222, 226, 257, 296, 314, 373, 381, 381, 435, 470, 622, 631, 631, 648, 700, 733, 940, 953, 1211, 1231, 1231, 1373], "ζ = 1/3*": [114, 129, 141, 159, 190, 193, 202, 205, 246, 252, 277, 278, 334, 352, 361, 375, 390, 405, 604, 606, 631, 665, 715, 715, 948, 948, 1233, 1246, 1283, 1326], "ζ = 1/2": [96, 112, 130, 145, 187, 198, 218, 220, 223, 260, 275, 284, 340, 350, 364, 386, 391, 417, 595, 618, 624, 667, 714, 718, 946, 949, 1234, 1238, 1249, 1347]}, "(0, 0, ζ)": {"ζ = 0": [0, 0, 0, 162, 163, 208, 208, 222, 222, 238, 258, 296, 314, 314, 381, 381, 461, 470, 622, 622, 631, 631, 733, 768, 948, 953, 1211, 1211, 1231, 1231], "ζ = 3/4*": [57, 57, 102, 158, 158, 202, 202, 226, 226, 237, 254, 291, 323, 323, 375, 375, 455, 470, 620, 620, 634, 634, 740, 765, 946, 956, 1213, 1213, 1229, 1229], "ζ = 3/2": [91, 91, 141, 141, 167, 204, 207, 207, 224, 224, 267, 281, 335, 336, 365, 365, 451, 469, 619, 619, 635, 635, 751, 760, 945, 957, 1216, 1216, 1226, 1226]}}, "density_of_states": {"bin_width_cm-1": 100, "percent_of_modes": [2, 19, 19, 15, 5, 1, 12, 7, 0, 7, 0, 0, 11, 3]}, "mean_frequency_cm-1": 516, "mean_frequency_by_element_cm-1": {"Mn": 178, "Zr": 211, "B": 890, "O": 498}, "debye_temperature_of_the_mean_frequency_K": 990, "widest_gap_cm-1": 254, "branch_groups": [{"branches": 12, "range_cm-1": [0, 296], "kinetic_energy_percent": {"O": 50, "Mn": 24, "Zr": 19}}, {"branches": 6, "range_cm-1": [314, 470], "kinetic_energy_percent": {"O": 79, "Zr": 10}}, {"branches": 4, "range_cm-1": [595, 667], "kinetic_energy_percent": {"O": 90}}, {"branches": 2, "range_cm-1": [700, 768], "kinetic_energy_percent": {"B": 70, "O": 30}}, {"branches": 2, "range_cm-1": [940, 957], "kinetic_energy_percent": {"O": 99}}, {"branches": 4, "range_cm-1": [1211, 1373], "kinetic_energy_percent": {"B": 74, "O": 26}}], "zero_point_energy_meV_per_atom": 96.0, "vibrational_free_energy_meV_per_atom": {"50 K": 96, "100 K": 95, "200 K": 88, "298 K": 75, "600 K": 6, "1000 K": -138}, "vibrational_entropy_J_per_K_mol_atoms": {"50 K": 0.6, "100 K": 3.3, "200 K": 9.7, "298 K": 15.3, "600 K": 28.5, "1000 K": 39.9}, "isochoric_heat_capacity_J_per_K_mol_atoms": {"50 K": 1.8, "100 K": 6.2, "200 K": 12.4, "298 K": 16.0, "600 K": 21.2, "1000 K": 23.4}, "isochoric_specific_heat_at_298_K_J_per_g_K": 0.606, "mean_on_site_force_constant_N_per_m": {"Mn": 119, "Zr": 337, "B": 606, "O": 321}, "rms_displacement_along_one_axis_at_298_K_Å": {"Mn": 0.079, "Zr": 0.065, "B": 0.072, "O": 0.081}, "rms_displacement_along_one_axis_at_0_K_Å": {"Mn": 0.044, "Zr": 0.034, "B": 0.052, "O": 0.056}, "rms_displacement_by_axis_at_298_K_Å": {"Mn": {"c": 0.08, "perpendicular to c": 0.078}, "Zr": {"c": 0.067, "perpendicular to c": 0.065}, "B": {"c": 0.079, "perpendicular to c": 0.068}, "O": {"c": 0.092, "perpendicular to c": 0.074}}}, "structure": {"cell": {"a": 4.829, "c": 15.471}, "sites": [["Mn", "3a", 0, 0, 0], ["Zr", "3b", 0, 0, 0.5], ["B", "6c", 0, 0, 0.2487], ["O", "18f", 0.0137, 0.2917, 0.2478]], "relaxed_in": "r²SCAN+U (U = 1.7 eV on Mn)", "starting_structure": "a calculated one from the Open Quantum Materials Database"}, "ground_state": {"method": "r²SCAN+U", "program": "dft", "energy_above_hull_meV_per_atom": 9, "magnetic_order": "antiferromagnetic"}, "notes_on_the_results": {"notes": ["The zone's boundary is listed only where a wave doubles the cell. The softest mode there has 55% of its kinetic energy on Zr and 36% on O, and moves the atoms mostly perpendicular to c. Zr moves furthest.", "The forces are those of its calculated antiferromagnetic order at 0 K."]}, "run_times": {"this_property": ["r²SCAN+U single point, 151 runs (spin-polarised): from 7 s (20 atoms, 48 k-points) to 32 s (40 atoms, 24 k-points) on 16 vCPUs (AMD EPYC), summing to 47 min.", "PBEsol+U single point (20 atoms, 40 k-points, spin-polarised): 12 s on 4 vCPUs (AMD EPYC).", "PBEsol+U single point (20 atoms, 216 k-points, spin-polarised): 19 s on 16 vCPUs (AMD EPYC).", "PBEsol+U relaxation (20 atoms, 40 k-points, spin-polarised, 6 steps): 12 s on 16 vCPUs (AMD EPYC).", "PBEsol+U single point with band energies, 3 runs (20 atoms, 216 k-points, spin-polarised): from 19 s (bands at 53 k-points) to 32 s (bands at 187 k-points) on 16 vCPUs (AMD EPYC), summing to 72 s.", "PBEsol+U DFPT permittivity and Born charges with their ground state (20 atoms, 40 k-points, further k-points of its own for the field's response, spin-polarised): 30 s on 16 vCPUs (AMD EPYC).", "phonopy, phonon spectrum and thermal properties from given force constants (10 atoms): 4 s on 4 vCPUs (Intel Xeon).", "phonopy, phonon density of states from given force constants (10 atoms): 3 s on 4 vCPUs (Intel Xeon).", "phonopy, phonon dispersion from given force constants (10 atoms): 1 s on 4 vCPUs (Intel Xeon).", "Together these used 13 vCPU-hours."]}}